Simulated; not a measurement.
{"formula": "Sr2InSn6", "space_group": "Immm", "property": "relaxed structure and formation energy", "method": {"name": "r²SCAN", "program": "dft", "known_error": "On alloys and other crystals with few anions or none in our tests, it missed measured formation enthalpies by 0.05 eV per atom and volumes by 1.5% on average. Its competing phases and elements may have used any of our builds. Put on one zero, their energies agreed within 0.13 meV per atom in nine of ten, but about one magnetic run in fifty ended in another state."}, "notes": ["A learned potential took the relaxation's first steps, and DFT finished it. No distortion of lower symmetry was looked for, except any that an order of spins or orbitals brings, so the crystal may be unstable against one.", "The values with spin–orbit coupling rest on a further run, with no atom moved. All the others leave it out.", "The hull is built from a list of measured and predicted phases of these elements, in the same method. Most of those were relaxed by a learned potential and then loosely by DFT, which in a few left the potential's cell as it was.", "The states at the Fermi level are averaged over about 0.1 eV.", "A label such as Sn1 counts that element's sites, in the structure's order.", "The formation energy is relative to fcc Sr (ferromagnetic in r²SCAN, unlike the real metal; the moments lower that metal by about 8 meV per Sr atom), tetragonal In and grey Sn.", "Our list of phases has no other structure of this formula, so none was compared.", "r²SCAN puts grey tin, the reference for Sn, about 0.1 eV per atom too far below white tin, the metal (against the real difference in Mehl et al., arXiv:2010.07168). So a metal's formation energy can be about 0.1 eV too high for each Sn atom, as our fit to measured intermetallics also finds, with a wide scatter. That changes its energy above the hull only where elemental Sn is a competing phase."], "structure": {"cell": {"a": 4.647, "b": 7.282, "c": 16.74}, "sites": [["Sr", "4i", 0, 0, 0.3837], ["In", "2b", 0, 0.5, 0.5], ["Sn", "4g", 0, 0.2609, 0], ["Sn", "8l", 0, 0.1996, 0.1968]], "relaxed_in": "r²SCAN", "before_relaxation": {"source": "a calculated one from the Alexandria database", "space_group": "Immm", "cell": {"a": 4.722, "b": 7.276, "c": 16.697}, "sites": [["Sr", "4i", 0, 0, 0.3834], ["In", "2b", 0, 0.5, 0.5], ["Sn", "4g", 0, 0.2625, 0], ["Sn", "8l", 0, 0.2017, 0.1958]]}}, "values": {"formation_energy_eV_per_atom": -0.312, "energy_above_hull_meV_per_atom": 100, "cohesive_energy_eV_per_atom": 3.15, "band_gap_eV": 0.0, "states_at_fermi_level_per_eV_per_atom": 0.38, "unenhanced_sommerfeld_coefficient_mJ_per_K2_per_mol_of_atoms": 0.9, "density_g_per_cm3": 5.88, "volume_Å3_per_atom": 31.47, "magnetic_order": "none", "formation_energy_with_spin_orbit_eV_per_atom": -0.312, "band_gap_with_spin_orbit_eV": 0.0, "states_at_fermi_level_with_spin_orbit_per_eV_per_atom": 0.38, "dimensions_of_bonding": 3, "is_polar": false, "nearest_neighbours_Å": {"Sn–Sn": 2.91, "In–Sn": 3.0, "Sr–Sn": 3.45}, "neighbours": {"Sr": "10 Sn (2 at 3.45, 4 at 3.46 and 4 at 3.50 Å), 1 Sr at 3.89 Å and 2 In at 4.13 Å", "In": "4 Sn at 3.00 Å and 4 Sr at 4.13 Å", "Sn1": "2 In at 3.00 Å (101° apart), 3 Sn (2 at 3.32 and 1 at 3.48 Å) and 4 Sr at 3.50 Å", "Sn2": "4 Sn (1 at 2.91, 2 at 3.02 and 1 at 3.32 Å) and 3 Sr (1 at 3.45 and 2 at 3.46 Å)"}, "lowest_mixture_of_other_formulas": [{"formula": "SrSn2", "space_group": "P6_3mc", "share_of_atoms": 0.333, "formation_energy_eV_per_atom": -0.604, "structure_is_by_analogy": true}, {"formula": "SrInSn", "space_group": "P6_3/mmc", "share_of_atoms": 0.333, "formation_energy_eV_per_atom": -0.633, "structure_is_by_analogy": true}, {"formula": "Sn", "share_of_atoms": 0.333}], "energy_above_that_mixture_meV_per_atom": 100}, "notes_on_the_results": {"notes": ["No lower state came from starting with parallel or opposed spins."]}, "run_times": {"relaxation_and_ground_state": ["The learned potential PET-MAD, first guess at the structure, which DFT may not use (9 atoms): 10 s on 4 vCPUs (AMD EPYC).", "r²SCAN single point, 7 runs (9 atoms): from 11 s (128 k-points, light settings) to 33 s (40 k-points, spin-polarised) on 4 vCPUs (Intel Xeon), summing to 2.5 min.", "r²SCAN single point, 4 runs (18 atoms, 64 k-points, spin-polarised, light settings): 14 to 20 s each on 16 vCPUs (Intel Xeon), summing to 70 s.", "r²SCAN relaxation (9 atoms, 160 k-points, 6 steps): 17 s on 16 vCPUs (Intel Xeon).", "r²SCAN single point with band energies (9 atoms, 200 k-points, bands at 142 k-points): 17 s on 16 vCPUs (Intel Xeon).", "r²SCAN single point with density of states (9 atoms, 80 k-points, 640-point k-mesh for the density of states): 18 s on 16 vCPUs (Intel Xeon).", "r²SCAN+SOC single point with density of states (9 atoms, 80 k-points, 640-point k-mesh for the density of states): 34 s on 16 vCPUs (Intel Xeon).", "Together these used 52 vCPU-minutes."]}}